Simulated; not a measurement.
{"material": "amorphous Hf₅₁Al₄₉ oxynitride with 36% N", "nominal_atomic_percent": {"Al": 19.7, "Hf": 20.5, "N": 21.53, "O": 38.27}, "how_its_cells_were_made": "The learned potential PET-MAD-S 1.6 cooled 6 melts of about 102 atoms (starting temperature 4200 to 4400 K) at 93 to 98 K/ps, with its pressure corrected to DFT's, to 45% of their starting temperature, and then to 300 K in a few ps. VASP, in r²SCAN+rVV10 without spin, then relaxed each glass's atoms and volume at 0 K. Springs kept the hot anions from pairing. So fast a quench leaves more disorder than a real glass has, and the composition may really crystallise or unmix.", "cell": "Number 1 of 6. One cell's values scatter about the glass's.", "atoms_in_the_cell": {"Al": 20, "Hf": 21, "N": 22, "O": 39}, "structure": {"method": "A learned potential's quench, last relaxed in r²SCAN+rVV10 by our DFT code.", "cubic_cell_side_angstrom": 10.781, "positions_angstrom": {"Al": [[1.65, 8.91, 1.88], [10.19, 0.34, 10.25], [9.42, 5.46, 3.28], [1.81, 5.75, 2.31], [0.92, 3.83, 3.9], [1.71, 5.54, 9.6], [8.61, 4.32, 6.22], [0.92, 4.35, 7.07], [9.42, 2.71, 1.13], [5.19, 4.62, 2.7], [5.83, 9.35, 7.74], [3.97, 7.24, 3.44], [5.57, 10.02, 4.54], [1.4, 8.61, 10.12], [9.81, 6.6, 7.87], [7.72, 0.41, 9.37], [0.96, 6.73, 5.14], [3.37, 1.26, 5.85], [6.18, 4.44, 7.96], [7.27, 6.94, 9.37]], "Hf": [[8.97, 2.06, 4.01], [5.86, 2.34, 5.65], [8.49, 9.57, 6.23], [8.98, 8.37, 0.56], [0.83, 0.34, 4.54], [6.56, 3.64, 0.02], [3.85, 6.68, 7.96], [1.92, 2.66, 0.78], [9.82, 5.44, 0.14], [6.78, 6.85, 5.83], [4.81, 8.32, 0.19], [2.83, 8.91, 5.71], [6.97, 7.09, 2.54], [3.34, 3.13, 8.49], [1.58, 0.64, 8.15], [8.68, 1.64, 6.94], [3.77, 4.67, 5.47], [7.21, 0.09, 1.51], [4.66, 0.63, 10.37], [4.3, 1.79, 2.79], [10.25, 3.05, 9.06]], "N": [[6.76, 8.87, 5.33], [3.32, 1.3, 1.09], [7.17, 3.27, 6.91], [9.92, 3.28, 6.91], [3.38, 1.03, 8.81], [7.3, 10.58, 7.66], [0.47, 5.67, 3.7], [0.08, 1.9, 0.22], [9.75, 0.37, 5.5], [5.24, 5.57, 6.79], [2.07, 0.03, 6.25], [4.03, 2.84, 6.54], [8.68, 3.7, 10.53], [10.76, 5.08, 9.02], [9.11, 7.09, 9.68], [9.37, 1.16, 8.77], [8.38, 1.65, 2.19], [1.31, 2.61, 8.12], [6.59, 1.42, 10.52], [5.09, 3.5, 4.17], [2.61, 5.06, 7.82], [8.63, 10.29, 10.76]], "O": [[7.79, 9.01, 2.23], [8.81, 4.06, 4.45], [1.92, 3.75, 2.43], [2.85, 1.41, 4.15], [4.92, 0.38, 5.77], [9.46, 8.2, 7.09], [6.58, 5.24, 1.76], [1.1, 10.18, 2.88], [4.16, 8.6, 7.17], [2.3, 7.5, 2.66], [5.26, 3.43, 9.18], [3.6, 5.47, 3.01], [5.75, 0.46, 3.23], [5.37, 10.12, 1.01], [1.09, 5.8, 0.63], [1.78, 4.01, 5.43], [0.26, 8.52, 0.76], [5.03, 7.65, 2.06], [6.83, 5.25, 9.4], [5.56, 6.49, 4.17], [8.13, 6.5, 4.17], [6.58, 7.72, 7.92], [2.57, 4.01, 10.28], [4.09, 8.99, 4.19], [1.85, 7.32, 9.07], [0.2, 5.99, 6.57], [8.28, 5.85, 6.96], [5.16, 9.64, 9.36], [2.87, 6.75, 5.39], [6.86, 7.72, 0.16], [9.87, 4.17, 2.03], [7.49, 1.31, 5.09], [0.71, 10.12, 9.49], [4.42, 6.73, 9.8], [5.11, 3.26, 1.51], [8.99, 6.6, 1.76], [0.97, 8.5, 5.19], [2.77, 8.98, 0.42], [0.22, 2.2, 3.88]]}}, "density": {"method": "The volume that VASP's r²SCAN+rVV10 gave after the learned potential's quench.", "known_error": "It was 4% from the measured density (root mean square) in 45 oxide glasses and dense films.", "g_per_cm3": 6.92}, "thermal_conductivity": {"method": "Calculated by the harmonic theory of Allen and Feldman, in r²SCAN+rVV10 without spin, by our plane-wave PAW DFT code. That relaxed the cell's atoms again at its volume, to 0.003 eV/Å, and found its force constants by perturbation theory, at 500 eV and Γ. They were interpolated to 4×4×4 wavevectors, with the long-ranged forces of the Born charges. A mode's diffusivity sums its couplings to the others by the heat flux, and we gave that sum's delta function a Gaussian's standard deviation of 1.3 meV, which is four spacings of the lower half of the modes. The modes have Bose–Einstein statistics, and the structure is frozen at every temperature. Anharmonicity, the long free paths of sound waves, any electrons' heat and a film's interfaces are left out.", "known_error": "It usually reads low, and it failed its check on films. For about 55 bulk oxide glasses at room temperature, it gave a median 0.8 of the measured value, and 0.65 to 1.1 for eight in ten. About a quarter of those were measured as diffusivities, which we multiplied by our own heat capacities. For 19 oxide and nitride films the median was 0.8 too, but that range was 0.5 to 1.6, and it predicted the changes between one laboratory's films no better than assuming none. In–Zn and In–Ga–Zn oxides read 0.45 to 0.75, and no oxide of Hf or Zr could be checked. Other temperatures are nearly unchecked, and the cold values can be much lower still, as Si₃N₄'s was at 100 K.", "at_300_k_w_per_m_k": 0.773, "along_x_y_and_z_at_300_k_w_per_m_k": [0.756, 0.775, 0.787], "by_temperature_w_per_m_k": {"100 K": 0.354, "150 K": 0.499, "200 K": 0.615, "250 K": 0.705, "300 K": 0.773, "400 K": 0.863, "500 K": 0.915, "600 K": 0.947}}, "dielectric_response": {"method": "Perturbation theory in r²SCAN+rVV10 by our DFT code, on a shifted 2×2×2 mesh, with the ions' part from the harmonic modes at Γ. One soft mode can dominate that part in a cell.", "known_error": "These weren't themselves checked against measurements. In 356 oxide cells both constants were a median 2% above those of a method in VASP, whose static constant erred by about 25% against measured oxides. That one was 1.6 to 1.8 times too high for five of nine films with much La or Zr, and only 0.4 to 0.6 of the four highest measured constants, those of Nb₂O₅, SrTa₂O₆, LaLuO₃ and a bismuth borate.", "electronic_dielectric_constant": 4.45, "static_dielectric_constant": 15.5, "mean_born_charges_e": {"Al": 2.93, "Hf": 4.48, "N": -2.86, "O": -2.3}}, "run_times": ["r²SCAN+rVV10 relaxation, perturbation theory with a field and Allen–Feldman sums in our DFT code (102 atoms): 642 s on 16 vCPUs (AMD EPYC)."]}